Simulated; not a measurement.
{"formula": "LuAgSn", "space_group": "P6_3mc", "property": "optical response and colour of a metal", "method": {"name": "r²SCAN", "program": "dft", "known_error": "In our tests on 21 metals, its reflectance near 633 nm missed the measured one by 4 percentage points in the median, but by 19 to 28 in copper, TiN and AuAl₂, and in an earlier test by 38 in VN."}, "notes": ["The spectrum is that of independent particles, without local fields or spin–orbit coupling. The free electrons' damping isn't calculated, but taken as 0.1 eV. The transitions between bands are smeared by 0.1 eV, and their lifetimes, which would smooth peaks and dips, are left out.", "A reflectance is a flat surface's at normal incidence, and the colour is that of its mirror reflection in daylight. They and ε are means over polarisations. The film is free-standing and has that mean ε, and the sunlight is AM1.5G. The sphere is far smaller than the wavelength, and a value for a range is a mean over photon energy. The dip is the lowest clear local minimum from 390 to 750 nm, and its place is only rough.", "r²SCAN puts the filled d bands of Ag too high, so any transitions from them begin too low, in a true metal by some tenths of an eV.", "The lowest plasmon is taken as the first energy at which ε₁ rises through zero with an ε₂ under 2, or under 5 if that zero is sharp. The strongest peak of energy loss can lie far higher. Over 8 eV ε₁ often grazes zero, so the plasmon can be many eV wide, and another zero could have counted. Its energy hasn't been tested against measurement."], "values": {"unscreened_plasma_energy_of_free_electrons_eV": 2.23, "least_unscreened_plasma_energy_over_polarisations_eV": 1.55, "polarisation_of_plasmon_and_onset": "across c", "lowest_plasmon_eV": 13.29, "interband_onset_eV": null, "reflectance_percent": {"450 nm": 48, "550 nm": 57, "633 nm": 58, "650 nm": 57}, "permittivity_at_633_nm": {"ε1": 17, "ε2": 35}, "dip_in_reflectance": {"wavelength_nm": 410, "reflectance_percent": 45}, "interband_ε2": {"0.5 eV": 6.7, "0.75 eV": 3.5, "1 eV": 21, "1.25 eV": 15, "1.5 eV": 12, "2 eV": 35, "3 eV": 14, "5 eV": 7.4}, "colour_CIELAB": {"L*": 80, "a*": -1, "b*": 8, "C*": 8}, "sunlight_absorbed_by_an_opaque_piece_percent": 50, "daylight_through_a_10_nm_film_percent": 16, "width_of_hyperbolic_range_eV": 0.0, "absorption_of_a_small_sphere_in_water_um2_per_um3": {"400 to 700 nm": 12, "700 to 1350 nm": 2.8}, "mean_interband_ε2_from_800_to_2500_nm": 12}, "structure": {"cell": {"a": 4.654, "c": 7.287}, "sites": [["Lu", "2a", 0, 0, 0], ["Ag", "2b", "1/3", "2/3", 0.178], ["Sn", "2b", "1/3", "2/3", 0.7788]], "relaxed_in": "r²SCAN", "starting_structure": "a calculated one from the Materials Project"}, "ground_state": {"method": "r²SCAN", "program": "dft", "energy_above_hull_meV_per_atom": 0, "magnetic_order": "none"}, "notes_on_the_results": {"notes": ["The free electrons' plasma energy is 2.23 eV (2.5 across c and 1.6 along c). The plasmon is given for light polarised across c, where the crystal conducts best. That polarisation's ε₁ first rises through zero at 0.48 eV, but with an ε₂ of 14 that is too damped to count as a plasmon. The lowest zero that is sharp, or has little loss, is the plasmon at 13.29 eV.", "Up to 8 eV, the mean ε₂ of the transitions between bands has local peaks of 19 at 1.1 eV, 35 at 2.0 eV and 18 at 3.6 eV. For light polarised across c, the ε₂ of the transitions between bands is already over 1 at 0.3 eV, the lowest energy that is looked at, so no onset is given. A clear window, in which it stays under 1 just above the plasmon, is looked for only where the plasmon lies under 5 eV.", "The absorption of a small sphere of it in water has no strong, clear peak between 0.5 and 5 eV, but rises to 77 μm² per μm³ by 5 eV. The sphere's plasmon needs ε₁ near −3.5 and a small ε₂.", "From 2.38 eV to 3.63 eV, ε₁ is negative for one polarisation and positive for another, and that is the widest of several such stretches. But to count as hyperbolic it has to be larger in size than ε₂ in both, and no such range is 0.05 eV wide. Within that stretch it comes nearest at 3.51 eV, where ε is 5.0 + 20i across c and −3.4 + 14i along c."]}, "run_times": {"this_property": ["r²SCAN single point with independent-particle optics (6 atoms, 600 k-points, 49 empty bands): 17 min on 4 vCPUs (AMD EPYC)."]}}